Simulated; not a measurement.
{"formula": "Li4HP5O15", "space_group": "P-1", "property": "electric field gradients and quadrupole couplings", "method": {"name": "r²SCAN", "program": "dft", "known_error": "In our tests on 74 crystals, 83 quadrupole couplings of various elements lay typically 10% from the measured ones, and within 25% four times in five, though small ones can be far off."}, "notes": ["The gradients are for atoms at rest. Vzz is the tensor's principal value of largest size. A coupling is the size of eQVzz/h, for the isotope's tabulated quadrupole moment Q (Stone, IAEA, INDC(NDS)-0833, 2021). A site's number counts its element's sites in the structure's order.", "Our tests had no ²H. Where water or a CH₃, NH₃ or NH₄ group turns, a measured coupling is an average, and can be far smaller.", "The remaining notes are on the crystal's structure and ground state.", "The gap in r²SCAN is typically 20 to 30% too narrow, by our tests."], "caution": "Some of these results are doubtful; see the notes after them.", "values": {"sites": {"Li1": {"Vzz_1e21_V_per_m2": -0.101, "asymmetry": 0.16, "Vzz_axis": "towards a neighbouring O", "isotope": "7Li", "quadrupole_coupling_size_MHz": 0.098, "highest_NQR_line_MHz": 0.049}, "Li2": {"Vzz_1e21_V_per_m2": -0.053, "asymmetry": 0.96, "Vzz_axis": "at 40° to its shortest bond (to O)", "isotope": "7Li", "quadrupole_coupling_size_MHz": 0.051, "highest_NQR_line_MHz": 0.029}, "Li3": {"Vzz_1e21_V_per_m2": -0.053, "asymmetry": 0.83, "Vzz_axis": "towards a neighbouring O", "isotope": "7Li", "quadrupole_coupling_size_MHz": 0.051, "highest_NQR_line_MHz": 0.028}, "Li4": {"Vzz_1e21_V_per_m2": 0.167, "asymmetry": 0.3, "Vzz_axis": "at 59° to its shortest bond (to O)", "isotope": "7Li", "quadrupole_coupling_size_MHz": 0.162, "highest_NQR_line_MHz": 0.082}, "H": {"Vzz_1e21_V_per_m2": 1.54, "asymmetry": 0.28, "isotope": "2H", "quadrupole_coupling_size_MHz": 0.106, "highest_NQR_line_MHz": 0.087}, "P1": {"Vzz_1e21_V_per_m2": -8.75, "asymmetry": 0.62}, "P2": {"Vzz_1e21_V_per_m2": -8.49, "asymmetry": 0.41}, "P3": {"Vzz_1e21_V_per_m2": -7.02, "asymmetry": 0.54}, "P4": {"Vzz_1e21_V_per_m2": -5.31, "asymmetry": 0.37}, "P5": {"Vzz_1e21_V_per_m2": -8.38, "asymmetry": 0.43}, "O1": {"Vzz_1e21_V_per_m2": 8.43, "asymmetry": 0.18, "isotope": "17O", "quadrupole_coupling_size_MHz": 5.22, "highest_NQR_line_MHz": 1.56}, "O2": {"Vzz_1e21_V_per_m2": 8.12, "asymmetry": 0.24, "isotope": "17O", "quadrupole_coupling_size_MHz": 5.03, "highest_NQR_line_MHz": 1.49}, "O3": {"Vzz_1e21_V_per_m2": 8.47, "asymmetry": 0.24, "isotope": "17O", "quadrupole_coupling_size_MHz": 5.24, "highest_NQR_line_MHz": 1.55}, "O4": {"Vzz_1e21_V_per_m2": 8.08, "asymmetry": 0.23, "isotope": "17O", "quadrupole_coupling_size_MHz": 5.0, "highest_NQR_line_MHz": 1.48}, "O5": {"Vzz_1e21_V_per_m2": 8.47, "asymmetry": 0.13, "isotope": "17O", "quadrupole_coupling_size_MHz": 5.24, "highest_NQR_line_MHz": 1.57}, "O6": {"Vzz_1e21_V_per_m2": 8.06, "asymmetry": 0.2, "isotope": "17O", "quadrupole_coupling_size_MHz": 4.99, "highest_NQR_line_MHz": 1.49}, "O7": {"Vzz_1e21_V_per_m2": 13.4, "asymmetry": 0.49, "isotope": "17O", "quadrupole_coupling_size_MHz": 8.31, "highest_NQR_line_MHz": 2.39}, "O8": {"Vzz_1e21_V_per_m2": 8.4, "asymmetry": 0.09, "isotope": "17O", "quadrupole_coupling_size_MHz": 5.2, "highest_NQR_line_MHz": 1.56}, "O9": {"Vzz_1e21_V_per_m2": 13.5, "asymmetry": 0.39, "isotope": "17O", "quadrupole_coupling_size_MHz": 8.33, "highest_NQR_line_MHz": 2.43}, "O10": {"Vzz_1e21_V_per_m2": 14.3, "asymmetry": 0.29, "isotope": "17O", "quadrupole_coupling_size_MHz": 8.84, "highest_NQR_line_MHz": 2.61}, "O11": {"Vzz_1e21_V_per_m2": 8.28, "asymmetry": 0.15, "isotope": "17O", "quadrupole_coupling_size_MHz": 5.12, "highest_NQR_line_MHz": 1.53}, "O12": {"Vzz_1e21_V_per_m2": 13.7, "asymmetry": 0.28, "isotope": "17O", "quadrupole_coupling_size_MHz": 8.51, "highest_NQR_line_MHz": 2.51}, "O13": {"Vzz_1e21_V_per_m2": 13.8, "asymmetry": 0.38, "isotope": "17O", "quadrupole_coupling_size_MHz": 8.57, "highest_NQR_line_MHz": 2.5}, "O14": {"Vzz_1e21_V_per_m2": 10.8, "asymmetry": 0.97, "isotope": "17O", "quadrupole_coupling_size_MHz": 6.69, "highest_NQR_line_MHz": 1.78}, "O15": {"Vzz_1e21_V_per_m2": 8.77, "asymmetry": 0.48, "isotope": "17O", "quadrupole_coupling_size_MHz": 5.43, "highest_NQR_line_MHz": 1.56}}}, "structure": {"cell": {"a": 6.615, "b": 7.258, "c": 11.413, "alpha": 72.49, "beta": 83.66, "gamma": 85.56}, "sites": [["Li", "2i", 0.0738, 0.1033, 0.3239], ["Li", "2i", 0.1131, 0.139, 0.0549], ["Li", "2i", 0.1869, 0.1879, 0.765], ["Li", "2i", 0.2212, 0.211, 0.5126], ["H", "2i", 0.4613, 0.1967, 0.9193], ["P", "2i", 0.1089, 0.5241, 0.1406], ["P", "2i", 0.2091, 0.6232, 0.5498], ["P", "2i", 0.2974, 0.7412, 0.2742], ["P", "2i", 0.3577, 0.7796, 0.9385], ["P", "2i", 0.4294, 0.8442, 0.671], ["O", "2i", 0.0366, 0.7677, 0.5477], ["O", "2i", 0.0648, 0.332, 0.8847], ["O", "2i", 0.0769, 0.3149, 0.1672], ["O", "2i", 0.1308, 0.8938, 0.2451], ["O", "2i", 0.1781, 0.4121, 0.5971], ["O", "2i", 0.1949, 0.9345, 0.9286], ["O", "2i", 0.229, 0.5485, 0.25], ["O", "2i", 0.2593, 0.9939, 0.6567], ["O", "2i", 0.2823, 0.5782, 0.0248], ["O", "2i", 0.3319, 0.6639, 0.4158], ["O", "2i", 0.36, 0.1023, 0.3807], ["O", "2i", 0.3816, 0.6674, 0.6241], ["O", "2i", 0.4324, 0.7299, 0.8161], ["O", "2i", 0.4433, 0.1874, 0.0135], ["O", "2i", 0.4951, 0.2122, 0.7911]], "relaxed_in": "r²SCAN", "starting_structure": "a calculated one from the Materials Project"}, "ground_state": {"method": "r²SCAN", "program": "dft", "energy_above_hull_meV_per_atom": 0, "magnetic_order": "none"}, "notes_on_the_results": {"notes": ["Where the asymmetry is near 1, Vzz's sign and axis say little."]}, "run_times": {"this_property": ["r²SCAN single point with electric field gradients (50 atoms, 84 k-points): 25 s on 16 vCPUs (AMD EPYC)."]}}